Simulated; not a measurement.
{"formula": "Ba3GeS5", "space_group": "Pnma", "property": "the band gap in LAK, TASK, mTASK or HLE17, semilocal stand-ins for a hybrid", "method": {"name": "a meta-GGA made for gaps, starting from the crystal as relaxed in r²SCAN+rVV10", "program": "VASP 6.6.1", "settings": {"functional": "LAK"}, "run_in": "LAK", "in_general": "Each meta-GGA is self-consistent on the ground state's structure and magnetic order, without spin–orbit coupling. Against measured gaps, our mean signed errors for s–p semiconductors and for insulators over 4.5 eV were: TASK +0.1 and −0.5 eV, mTASK +0.4 and +0.5, LAK −0.2 and −2.4, HLE17 −0.3 and −1.7, and r²SCAN −0.6 and −2.5. All were low for oxides with empty d shells, and TASK averaged −0.7 in oxides and fluorides. VASP gives the levels, and our own scripts find the band edges. Any check in GPAW calls Libxc through a wrapper of our own for LAK and HLE17, and makes some of its PAW files afresh."}, "structure": {"cell": {"a": 12.001, "b": 9.564, "c": 8.599}, "sites": [["Ba", "4c", 0.0203, 0.25, 0.1128], ["Ba", "8d", 0.182, 0.0179, 0.5761], ["Ge", "4c", 0.4008, 0.25, 0.8054], ["S", "4c", 0.2188, 0.25, 0.8493], ["S", "4c", 0.2657, 0.25, 0.3182], ["S", "4c", 0.4988, 0.25, 0.0201], ["S", "8d", 0.0557, 0.5593, 0.1801]], "relaxed_in": "r²SCAN+rVV10", "starting_structure": "a measured one from the Crystallography Open Database"}, "values": {"band_gap_in_LAK_in_eV": 2.78, "excess_of_the_least_direct_gap_over_the_band_gap_in_LAK_in_eV": 0.08}, "notes_on_the_results": {"notes": ["Band gap in LAK, by VASP, on the structure that r²SCAN+rVV10 gave: 2.78 eV, indirect, from Γ to a point near k = (0, 0, 0.43). The least direct gap is 2.86 eV, at a point near k = (0, 0, 0.33). Here k is in the reciprocal axes of the conventional cell.", "Band gap in r²SCAN+rVV10 itself, by our DFT code in the ground state: 2.51 eV, indirect, from Γ to a point near k = (0, 0, 0.42)."]}, "run_times": {"this_calculation": ["VASP, LAK ground state and band-edge search (36 atoms, 12 k-points): 69 min on 16 vCPUs (Intel Xeon)."]}}